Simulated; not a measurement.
{"formula": "LiBa5Nb4O15", "space_group": "R-3m", "property": "magnetic ground state among collinear orders", "method": {"name": "r²SCAN", "program": "dft", "known_error": "On oxides and halides that come out as metals without a U in our tests, it told rightly whether a magnet has a net moment or is an antiferromagnet in 25 of 44, and gave moments to 32 of 38 that have no magnetic order."}, "notes": ["The moments are spins alone, and a site's is that within a sphere whose radius is about 0.4 of its atom's shortest bond.", "A label such as Nb1 counts that element's sites, in the structure's order.", "The polarisation is averaged over about 0.1 eV.", "Without a U, r²SCAN can turn an insulating oxide or halide with moments into a metal.", "r²SCAN can give a metal moments that are too large, or that the real one lacks, and can choose the wrong order."], "caution": "Some of these results are doubtful; see the notes after them.", "values": {"magnetic_order": "ferromagnetic", "kind_of_order_is_decided_in_this_method": false, "net_moment_μB_per_formula_unit": 0.99, "magnetisation_T": 0.033, "site_moments_μB": {"Nb1": 0.21}, "spin_polarisation_at_fermi_level_percent": 66, "list_of_orders": [{"order": "spins opposed in all of the Nb1–Nb1 pairs at 10.13 Å", "energy_meV_per_magnetic_atom": -0.1}, {"order": "parallel spins", "energy_meV_per_magnetic_atom": 0}, {"order": "no moments", "energy_meV_per_magnetic_atom": 16.2}]}, "structure": {"cell": {"a": 5.804, "c": 35.757}, "sites": [["Li", "3a", 0, 0, 0], ["Ba", "3b", 0, 0, 0.5], ["Ba", "6c", 0, 0, 0.0967], ["Ba", "6c", 0, 0, 0.3022], ["Nb", "6c", 0, 0, 0.1997], ["Nb", "6c", 0, 0, 0.3978], ["O", "9d", 0.5, 0, 0.5], ["O", "18h", 0.1596, 0.8404, 0.6298], ["O", "18h", 0.165, 0.835, 0.2311]], "relaxed_in": "r²SCAN", "starting_structure": "a measured one from the Crystallography Open Database"}, "ground_state": {"method": "r²SCAN", "program": "dft", "energy_above_hull_meV_per_atom": 2}, "notes_on_the_results": {"notes": ["By their coarse meshes of k-points, the list's energies can be several meV off.", "The magnetic order is undecided, since the lowest states are too close to rank with confidence. One of them has opposed spins and no net moment, and the values are for another. The pairs that O bridges at over 140° are Nb–O–Nb at 4.10 Å (180°).", "No state is clearly lower than this one, of those found from 11 collinear starts. The list's distances and energies, per magnetic atom, are from rougher runs with fewer k-points, on the structure relaxed from parallel spins. With the full k-points, and relaxed only where that promised a gain, the best other state lies 0.7 meV per magnetic atom lower. That is so slight that parallel spins are shown by convention. The atoms that count as magnetic here are half of the Nb.", "The Nb ions lie on a symmetry axis and, by a rough count from the net moment, may have their d level partly filled, and no run started from a Jahn–Teller distortion that alternates from ion to ion. So r²SCAN could have missed a gap that needs such a distortion, or an order of the orbitals or charges.", "The ground state's Fermi level lies about 0.4 eV above a gap of about 2.7 eV, with 1 electron between them for every 25 atoms. A functional without exact exchange, or a high symmetry, can spread out a carrier that the real crystal traps. The minority spin has a gap of 3.11 eV, with the Fermi level within 0.05 eV of its upper edge."]}}